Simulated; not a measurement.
{"formula": "SrCaAu6", "space_group": "Pm-3", "property": "electric field gradients and quadrupole couplings", "method": {"name": "r²SCAN", "program": "dft", "known_error": "These runs use's own PAW data, which differ from the ground state's."}, "notes": ["The gradients are for atoms at rest. Vzz is the tensor's principal value of largest size. A coupling is the size of eQVzz/h, for the isotope's tabulated quadrupole moment Q (Stone, IAEA, INDC(NDS)-0833, 2021).", "Spin–orbit coupling is left out, which can move the gradients at and beside Au. In our tests it moved some heavy elements' by next to nothing, and Bi's in Bi₂Se₃ by over half."], "values": {"sites": {"Sr": {"Vzz_1e21_V_per_m2": 0.0}, "Ca": {"Vzz_1e21_V_per_m2": 0.0}, "Au": {"Vzz_1e21_V_per_m2": -25.7, "asymmetry": 0.06, "Vzz_axis": "along ⟨100⟩ (towards a neighbouring Au)", "isotope": "197Au", "quadrupole_coupling_size_MHz": 340, "highest_NQR_line_MHz": 170}}}, "structure": {"cell": {"a": 5.544}, "sites": [["Sr", "1a", 0, 0, 0], ["Ca", "1b", 0.5, 0.5, 0.5], ["Au", "6f", 0.2526, 0, 0.5]], "relaxed_in": "r²SCAN", "starting_structure": "a calculated one from the Alexandria database"}, "ground_state": {"method": "r²SCAN", "program": "dft", "energy_above_hull_meV_per_atom": 104, "magnetic_order": "none"}, "notes_on_the_results": {"notes": ["Among the atoms of Au, Vzz lies along 3 different directions.", "By Löwdin's projections in the DFT code, Au's d orbitals hold 9.73 electrons, and dxy + dx²−y² − (dxz + dyz)/2 − dz² is +0.05, with z along the axis of Vzz. These counts move charge from anions to cations, so they compare only between sites with like neighbours, and to about 0.03 electron. A positive imbalance makes Vzz more positive, but uneven p orbitals, which aren't counted, often outweigh it.", "The gradient at Au is less sure than the known error says. Those of linear gold(I) were 11 to 38% too small, and those of square-planar gold(III) up to 1.9 mm/s off, most of all where the measured one is near zero."]}, "run_times": {"this_property": ["r²SCAN single point with electric field gradients (8 atoms, 2,662 k-points): 97 s on 4 vCPUs (Intel Xeon).", "r²SCAN single point with electric field gradients on a coarser k-mesh as a check (8 atoms, 1,024 k-points): 28 s on 4 vCPUs (Intel Xeon).", "r²SCAN single point (8 atoms, 500 k-points): 22 s on 4 vCPUs (Intel Xeon).", "Together these used 9.8 vCPU-minutes."]}}